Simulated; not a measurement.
{"subject": "Diffusion of Ge in place of Rh, with one Rh vacancy, along the Σ3 (111)[1-10] symmetric tilt boundary of RhAl (CsCl type)", "series": ["Vacancies, alone or with a guest, diffusing along the Σ3 (111)[1-10] symmetric tilt boundary of RhAl (CsCl type), in which the moving element changes", "Diffusion of Ge in place of Rh, with one Rh vacancy, along grain boundaries of RhAl (CsCl type), in which the boundary changes"], "method": "Plane-wave PAW r²SCAN, at a cutoff of 450 eV, with no spin–orbit coupling, zero-point energy, tunnelling or entropy. The periodic cell has 112 sites and one defect, 8.4 Å from its images. Its size is fixed, as are the atoms at its second boundary, 12.4 Å away. The perfect crystal's cell has 128 sites, and meshes that are about as dense. A learned potential proposed the defect's forms and the hops between them, some of several atoms at once, within about 4.5 Å of the boundary. An optimiser of ours then relaxed on r²SCAN's forces the forms that might be lowest, and the forms and saddles of the lowest routes, aiming at 0.03 eV/Å, on 6 k-points and with a Gaussian smearing of 0.25 eV. Those runs had no spin. It passed by those of the host's hops that the potential, corrected by the case's DFT results, put about 0.3 eV or more under their route's top. Hops in which atoms pass from site to site in a ring round the cell, or that take an antisite about half its width from the rest of the defect, were left out. Each relaxed hop was traced from end to end, in steps that move no atom by more than about 1 Å, so a short one may have no points but its ends and its top. No frequencies were calculated. Each energy is a single point on 39 k-points, with a search for lower electronic states, extrapolated from a smearing of 0.15 eV. There the program solves a few k-points and interpolates to the rest, and the search's trials take a coarser mesh. The other methods are such single points on r²SCAN's deciding structures, on 39 k-points, scaled to their own volume of RhAl: PBEsol (360 eV, lengths × 0.9977) and RPBE (360 eV, lengths × 1.0142). Lengths, charges and moments are r²SCAN's. A route is a chain of hops that carries Ge on without end, at least partly along the named direction, and its migration barrier is its highest point over that defect's lowest form. A guest and its vacancy or extra atom travel together, within about half the cell's width, so routes on which they part are left out. Of the host's atoms only Rh was sent from site to site, so forms and routes with antisites weren't sought, though any that turned up count. They could raise or lower the barrier. Each migration barrier counts from the lowest state in its own cell, so where the boundary binds the mover it can have a higher one than the crystal and still carry more.", "known_errors": "In random cases without a gap, a second search, twice as hard and on another potential, changed the easiest direction's value by 0.03 eV on average (2% of the mean value), and by over 0.1 eV in 4 of 32, and the other direction's by 0.02 eV on average (1% of the mean value), and by over 0.1 eV in 3 of 32. In tests, mostly of metals' grain boundaries, a new search in a cell of about twice the area changed the easiest direction's value by 0.15 eV on average (8% of the mean value), and by over 0.1 eV in 7 of 12, and the other direction's by 0.13 eV on average (6% of the mean value), and by over 0.1 eV in 3 of 11. One ordered boundary or interface at 0 K isn't a real one, which is more disordered and has many routes. ", "lab_check": "Too few measurements could be compared to pass or fail our migration barriers in conducting compounds. The mean error of r²SCAN was 1.56 eV for 3 loosely measured activation energies of guests in films of TiN (205% of their size, with all of ours too high). Such measurements disagree widely, and a film may have open gaps between its grains.", "clean_boundary": {"method": "r²SCAN", "crystal": "CsCl type", "sigma": 3, "disorientation_deg": 60.0, "energy_J_m2": 1.667, "excess_volume_A": 0.4, "work_of_separation_J_m2": 3.26, "roomiest_hole_radius_A": 2.08, "roomiest_hole_radius_in_the_bulk_A": 1.67, "repeat_in_coincidence_cells": 1, "found_by": "A search of 989 trials on interatomic potentials, ranked by the learned PET-MAD, varied the grains' slide, the boundary's number of atoms and its repeat, at the crystal's composition. r²SCAN relaxed the lowest candidates, and this is the lowest of those that ended soundly, or the simplest that ties with it."}, "doubts": ["Some of these results are doubtful; see the notes after them."], "in_the_perfect_crystal": [{"defect": "Ge in place of Rh, with one Rh vacancy", "searched": {"PET-MAD": {"starts": 20, "forms": 4, "paths": 13}, "r²SCAN": {"forms": 4, "paths": 2}}, "forms": [{"form": "A", "Ge": {"neighbours_A": {"Al": [2.63, 2.63, 2.63, 2.63, 2.65, 2.65, 2.65, 2.66], "Rh": [2.87, 2.97, 2.97, 2.97, 2.97]}, "next_atom_beyond_those_A": 4.2, "Voronoi_volume_A3": 14.1, "from_the_nearest_Rh_site_A": 0.01, "Bader_charge_e": -1.37}, "emptiest_Rh_site_before_it_was_emptied": {"neighbours_A": {"Al": [2.58, 2.58, 2.58, 2.58, 2.58, 2.58, 2.58, 2.58], "Rh": [2.98, 2.98, 2.98, 2.98, 2.98, 2.98]}, "next_atom_beyond_those_A": 4.21, "Voronoi_volume_A3": 13.2}, "nearest_atom_to_that_site_now_A": 2.48, "Ge_to_that_A": 2.99, "over_the_lowest_form_eV": {"r²SCAN": 0.0}}, {"form": "B", "Ge": {"neighbours_A": {"Al": [2.59, 2.59, 2.59, 2.66, 2.69, 2.7, 2.7, 2.82], "Rh": [2.75, 2.76, 2.76, 3.23, 3.23, 3.24]}, "next_atom_beyond_those_A": 3.97, "Voronoi_volume_A3": 14.0, "from_the_nearest_Rh_site_A": 0.32, "Bader_charge_e": -1.01}, "emptiest_Rh_site_before_it_was_emptied": {"neighbours_A": {"Al": [2.58, 2.58, 2.58, 2.58, 2.58, 2.58, 2.58, 2.58], "Rh": [2.98, 2.98, 2.98, 2.98, 2.98, 2.98]}, "next_atom_beyond_those_A": 4.21, "Voronoi_volume_A3": 13.2}, "nearest_atom_to_that_site_now_A": 2.19, "Ge_to_that_A": 4.84, "over_the_lowest_form_eV": {"r²SCAN": 0.05}}, {"form": "C", "Ge": {"neighbours_A": {"Al": [2.59, 2.59, 2.64, 2.64, 2.64, 2.64, 2.71, 2.71], "Rh": [2.83, 2.84, 2.96, 2.97, 3.15, 3.16]}, "next_atom_beyond_those_A": 4.13, "Voronoi_volume_A3": 13.9, "from_the_nearest_Rh_site_A": 0.17, "Bader_charge_e": -1.05}, "emptiest_Rh_site_before_it_was_emptied": {"neighbours_A": {"Al": [2.58, 2.58, 2.58, 2.58, 2.58, 2.58, 2.58, 2.58], "Rh": [2.98, 2.98, 2.98, 2.98, 2.98, 2.98]}, "next_atom_beyond_those_A": 4.21, "Voronoi_volume_A3": 13.2}, "nearest_atom_to_that_site_now_A": 2.41, "Ge_to_that_A": 4.04, "over_the_lowest_form_eV": {"r²SCAN": 0.11}}], "main_hops": [{"hop": 1, "between_forms": ["A", "A"], "atoms_that_move_A": [["Ge", 2.99]], "Ge_at_the_top": {"neighbours_A": {"Al": [2.36, 2.36, 2.37, 2.37]}, "next_atom_beyond_those_A": 3.33, "Voronoi_volume_A3": 17.4, "Bader_charge_e": -1.32}, "top_over_its_two_ends_eV": {"r²SCAN": [2.01, 2.01]}, "top_over_the_lowest_form_eV": {"r²SCAN": 2.01}}, {"hop": 2, "between_forms": ["A", "C"], "atoms_that_move_A": [["Rh", 3.02]], "Rh_at_the_top": {"neighbours_A": {"Al": [2.31, 2.31, 2.34, 2.34]}, "next_atom_beyond_those_A": 3.3, "Voronoi_volume_A3": 16.9, "Bader_charge_e": -1.75}, "top_over_its_two_ends_eV": {"r²SCAN": [3.48, 3.38]}, "top_over_the_lowest_form_eV": {"r²SCAN": 3.48}}], "lowest_route_in_any_direction": {"hops_in_a_repeat": 5, "repeat_A": 2.98, "highest_hop": 2, "migration_barrier_eV": {"r²SCAN": 3.48, "PBEsol": 3.39, "RPBE": 3.03}}}], "at_the_boundary": [{"defect": "Ge in place of Rh, with one Rh vacancy", "searched": {"PET-MAD": {"starts": 47, "forms": 54, "paths": 399}, "r²SCAN": {"forms": 12, "paths": 9, "further_tops_looked_at": 8}}, "forms": [{"form": "A", "Ge": {"height_A": 0.0, "neighbours_A": {"Rh": [2.45, 2.45, 2.46], "Al": [2.76, 2.76, 2.76, 2.76, 2.76, 2.76]}, "next_atom_beyond_those_A": 3.61, "Voronoi_volume_A3": 16.5, "from_the_nearest_Rh_site_A": 1.93}, "emptiest_Rh_site_before_it_was_emptied": {"height_A": 1.93, "neighbours_A": {"Al": [2.53, 2.53, 2.53, 2.55, 2.55, 2.55, 2.55], "Rh": [2.99, 2.99, 2.99, 3.11, 3.11, 3.11]}, "next_atom_beyond_those_A": 3.87, "Voronoi_volume_A3": 14.4}, "nearest_atom_to_that_site_now_A": 1.93, "Ge_to_that_A": 1.93, "over_the_lowest_form_eV": {"r²SCAN": 0.0}}, {"form": "B", "Ge": {"height_A": 0.22, "neighbours_A": {"Al": [2.67, 2.84, 2.85, 2.88, 2.97, 3.09, 3.1, 3.13], "Rh": [2.84, 2.87, 2.88, 3.21, 3.25, 3.26]}, "next_atom_beyond_those_A": 4.19, "Voronoi_volume_A3": 17.9, "from_the_nearest_Rh_site_A": 0.22}, "emptiest_Rh_site_before_it_was_emptied": {"height_A": 1.93, "neighbours_A": {"Al": [2.53, 2.53, 2.53, 2.55, 2.55, 2.55, 2.55], "Rh": [2.99, 2.99, 2.99, 3.11, 3.11, 3.11]}, "next_atom_beyond_those_A": 3.87, "Voronoi_volume_A3": 14.4}, "nearest_atom_to_that_site_now_A": 2.05, "Ge_to_that_A": 5.14, "over_the_lowest_form_eV": {"r²SCAN": 1.36}}, {"form": "C", "Ge": {"height_A": 0.2, "neighbours_A": {"Rh": [2.24, 2.34, 2.35, 2.56, 2.74], "Al": [2.59, 2.8, 2.82, 2.86]}, "next_atom_beyond_those_A": 3.0, "Voronoi_volume_A3": 13.1, "from_the_nearest_Rh_site_A": 1.83}, "emptiest_Rh_site_before_it_was_emptied": {"height_A": 1.93, "neighbours_A": {"Al": [2.53, 2.53, 2.53, 2.55, 2.55, 2.55, 2.55], "Rh": [2.99, 2.99, 2.99, 3.11, 3.11, 3.11]}, "next_atom_beyond_those_A": 3.87, "Voronoi_volume_A3": 14.4}, "nearest_atom_to_that_site_now_A": 1.85, "Ge_to_that_A": 4.43, "over_the_lowest_form_eV": {"r²SCAN": 1.93}}], "main_hops": [{"hop": 1, "between_forms": ["one that isn't listed", "one that isn't listed"], "atoms_that_move_A": [["Rh", 3.2]], "Rh_at_the_top": {"height_A": 0.37, "neighbours_A": {"Al": [2.41, 2.41, 2.51, 2.59, 2.66, 2.69], "Rh": [2.67]}, "next_atom_beyond_those_A": 3.08, "Voronoi_volume_A3": 16.1}, "top_over_the_lowest_form_eV": {"r²SCAN": 2.01}}, {"hop": 2, "between_forms": ["C", "one that isn't listed"], "atoms_that_move_A": [["Ge", 2.47], ["Al", 1.87]], "Ge_at_the_top": {"height_A": 0.36, "neighbours_A": {"Rh": [2.24, 2.36, 2.46, 2.49], "Al": [2.43]}, "next_atom_beyond_those_A": 2.85, "Voronoi_volume_A3": 14.5}, "top_over_the_lowest_form_eV": {"r²SCAN": 2.05}}, {"hop": 3, "between_forms": ["C", "B"], "atoms_that_move_A": [["Rh", 3.01], ["Ge", 2.64], ["Al", 1.02]], "Ge_at_the_top": {"height_A": 0.09, "neighbours_A": {"Rh": [2.25, 2.32, 2.4, 2.52, 2.66], "Al": [2.6, 2.73, 2.73, 2.86]}, "next_atom_beyond_those_A": 3.2, "Voronoi_volume_A3": 12.9}, "top_over_its_two_ends_eV": {"r²SCAN": [0.2, 0.76]}, "top_over_the_lowest_form_eV": {"r²SCAN": 2.12}}], "lowest_route_along_[1-10]": {"hops_in_a_repeat": 18, "repeat_A": {"[1-10]": 2.11, "[11-2]": 3.65}, "highest_hop": 3, "migration_barrier_eV": {"r²SCAN": 2.12, "PBEsol": 2.01, "RPBE": 1.84}}, "lowest_route_along_[11-2]": {"hops_in_a_repeat": 18, "repeat_A": {"[1-10]": 2.11, "[11-2]": 3.65}, "highest_hop": 3, "migration_barrier_eV": {"r²SCAN": 2.12, "PBEsol": 2.01, "RPBE": 1.84}}}], "result": {"in the perfect crystal": {"migration_barrier_eV": {"r²SCAN": 3.48, "PBEsol": 3.39, "RPBE": 3.03}}, "along [1-10]": {"migration_barrier_eV": {"r²SCAN": 2.12, "PBEsol": 2.01, "RPBE": 1.84}}, "along [11-2]": {"migration_barrier_eV": {"r²SCAN": 2.12, "PBEsol": 2.01, "RPBE": 1.84}}, "segregation_energy_eV_negative_if_bound": {"r²SCAN": -2.72, "PBEsol": -2.6, "RPBE": -2.34}, "easiest_top_over_the_lowest_state_in_the_perfect_crystal_eV": {"r²SCAN": -0.6, "PBEsol": -0.59, "RPBE": -0.5}, "easiest_direction_less_the_perfect_crystal_eV": {"r²SCAN": -1.36, "PBEsol": -1.38, "RPBE": -1.19}, "agreement": "The methods agree on the sign. In r²SCAN, PBEsol and RPBE the migration barrier is lower along the boundary. They span 0.19 eV, or 14% of the largest.", "with_the_segregation_energy_counted": {"about": "That difference plus the segregation energy is the change in the activation energy of the flux that this defect carries, while it's dilute and in equilibrium with the perfect crystal. A strongly bound one soon fills its sites, and then gains less. Another defect may carry more.", "easiest_direction_less_the_perfect_crystal_eV": {"r²SCAN": -4.08, "PBEsol": -3.98, "RPBE": -3.53}, "agreement": "The methods agree on the sign. In r²SCAN, PBEsol and RPBE that flux has a lower activation energy along the boundary. They span 0.55 eV, or 13% of the largest."}, "log10_rates": {"about": "The common logarithm of (kT/h) exp(−E/kT), per second, with that migration barrier as E. The prefactor is assumed, and entropies and correlation are left out, so it may be off by a few powers of ten. It's for a defect that is already there.", "at_100_C": {"easiest direction": {"r²SCAN": -15.7, "PBEsol": -14.3, "RPBE": -12.0, "spread": 3.7}, "perfect crystal": {"r²SCAN": -34.1, "PBEsol": -32.9, "RPBE": -28.0, "spread": 6.1}}, "at_400_C": {"easiest direction": {"r²SCAN": -2.7, "PBEsol": -1.9, "RPBE": -0.6, "spread": 2.1}, "perfect crystal": {"r²SCAN": -12.9, "PBEsol": -12.2, "RPBE": -9.5, "spread": 3.4}}}}, "structures": {"of": "Ge in place of Rh, with one Rh vacancy, at the boundary, relaxed in r²SCAN", "cell_A": [[8.4246, 0.0, 0.0], [4.2123, 7.2959, 0.0], [0.0, 0.0, 24.8671]], "boundary_at_z_A": 12.43, "symbols": "Al Al Al Al Al Al Al Al Rh Rh Rh Rh Rh Rh Rh Rh Rh Rh Rh Rh Al Al Al Al Al Al Al Al Al Al Al Al Al Al Al Al Al Al Al Al Al Al Al Al Al Al Al Al Al Al Al Al Al Al Al Al Al Al Al Al Al Al Al Al Al Al Al Al Rh Rh Rh Rh Rh Rh Rh Rh Rh Rh Rh Rh Rh Rh Rh Rh Rh Rh Rh Rh Rh Rh Rh Rh Rh Rh Rh Rh Rh Rh Rh Rh Rh Rh Rh Rh Rh Rh Rh Rh Rh Rh Ge", "lowest_form_A": [[0.0, 0.0, 1.22], [0.0, 0.0, 23.64], [2.11, 3.65, 1.22], [2.11, 3.65, 23.64], [4.21, 0.0, 1.22], [4.21, 0.0, 23.64], [6.32, 3.65, 1.22], [6.32, 3.65, 23.64], [2.11, 1.22, 0.0], [4.21, 2.43, 1.93], [4.21, 2.43, 22.93], [4.21, 4.86, 0.0], [6.32, 6.08, 1.93], [6.32, 6.08, 22.93], [6.32, 1.22, 0.0], [8.43, 2.43, 1.93], [8.43, 2.43, 22.93], [8.43, 4.86, 0.0], [10.53, 6.08, 1.93], [10.53, 6.08, 22.93], [2.11, 1.22, 2.72], [4.21, 2.43, 4.48], [0.0, -0.0, 6.21], [2.11, 1.21, 8.04], [4.16, 2.4, 9.71], [-0.02, -0.02, 11.18], [-0.02, -0.02, 13.68], [4.16, 2.4, 15.16], [2.11, 1.21, 16.83], [0.0, -0.0, 18.66], [4.21, 2.43, 20.39], [2.11, 1.22, 22.15], [4.21, 4.86, 2.71], [6.32, 6.08, 4.48], [2.11, 3.64, 6.21], [4.21, 4.86, 7.94], [6.32, 6.13, 9.71], [2.11, 3.67, 11.18], [2.11, 3.67, 13.68], [6.32, 6.13, 15.16], [4.21, 4.86, 16.93], [2.11, 3.64, 18.66], [6.32, 6.08, 20.39], [4.21, 4.86, 22.16], [6.32, 1.22, 2.71], [8.43, 2.43, 4.48], [4.21, -0.0, 6.21], [6.32, 1.21, 7.94], [8.48, 2.4, 9.71], [4.24, -0.02, 11.18], [4.24, -0.02, 13.68], [8.48, 2.4, 15.16], [6.32, 1.21, 16.93], [4.21, -0.0, 18.66], [8.43, 2.43, 20.39], [6.32, 1.22, 22.16], [8.42, 4.86, 2.71], [10.53, 6.08, 4.47], [6.32, 3.64, 6.22], [8.43, 4.86, 7.94], [10.53, 6.07, 9.68], [6.32, 3.64, 11.19], [6.32, 3.64, 13.67], [10.53, 6.07, 15.19], [8.43, 4.86, 16.93], [6.32, 3.64, 18.65], [10.53, 6.08, 20.4], [8.42, 4.86, 22.16], [0.0, -0.0, 3.68], [2.11, 1.21, 5.37], [4.21, 2.42, 7.08], [-0.01, -0.01, 8.75], [4.23, 2.44, 12.44], [-0.01, -0.01, 16.12], [4.21, 2.42, 17.79], [2.11, 1.21, 19.5], [0.0, -0.0, 21.19], [2.11, 3.65, 3.68], [4.22, 4.86, 5.35], [6.32, 6.08, 7.08], [2.11, 3.66, 8.74], [4.22, 4.85, 10.48], [6.32, 6.05, 12.43], [4.22, 4.85, 14.38], [2.11, 3.66, 16.12], [6.32, 6.08, 17.79], [4.22, 4.86, 19.52], [2.11, 3.65, 21.19], [4.21, -0.0, 3.68], [6.32, 1.22, 5.35], [8.43, 2.42, 7.08], [4.22, -0.01, 8.75], [6.32, 1.22, 10.48], [8.4, 2.44, 12.43], [6.32, 1.22, 14.38], [4.22, -0.01, 16.12], [8.43, 2.42, 17.79], [6.32, 1.22, 19.52], [4.21, -0.0, 21.19], [6.32, 3.65, 3.67], [8.42, 4.86, 5.35], [10.53, 6.08, 7.03], [6.32, 3.64, 8.74], [8.41, 4.85, 10.48], [10.53, 6.08, 12.43], [8.41, 4.85, 14.39], [6.32, 3.64, 16.12], [10.53, 6.08, 17.84], [8.42, 4.86, 19.52], [6.32, 3.65, 21.2], [2.11, 1.21, 12.43]], "top_of_the_easiest_route_A": [[0.0, 0.0, 1.22], [0.0, 0.0, 23.64], [2.11, 3.65, 1.22], [2.11, 3.65, 23.64], [4.21, 0.0, 1.22], [4.21, 0.0, 23.64], [6.32, 3.65, 1.22], [6.32, 3.65, 23.64], [2.11, 1.22, 0.0], [4.21, 2.43, 1.93], [4.21, 2.43, 22.93], [4.21, 4.86, 0.0], [6.32, 6.08, 1.93], [6.32, 6.08, 22.93], [6.32, 1.22, 0.0], [8.43, 2.43, 1.93], [8.43, 2.43, 22.93], [8.43, 4.86, 0.0], [10.53, 6.08, 1.93], [10.53, 6.08, 22.93], [2.1, 1.22, 2.71], [4.19, 2.44, 4.47], [-0.02, 0.0, 6.21], [2.06, 1.22, 8.01], [4.1, 2.5, 9.63], [0.05, -0.68, 11.16], [0.16, -0.06, 13.63], [4.23, 2.41, 15.21], [2.14, 1.19, 16.94], [0.03, -0.02, 18.67], [4.22, 2.42, 20.41], [2.11, 1.21, 22.17], [4.21, 4.87, 2.71], [6.3, 6.09, 4.46], [2.08, 3.65, 6.19], [4.18, 4.89, 8.01], [6.31, 6.11, 9.61], [2.14, 3.48, 11.15], [2.15, 3.5, 13.65], [6.36, 6.02, 15.21], [4.24, 4.84, 16.93], [2.13, 3.63, 18.68], [6.33, 6.07, 20.41], [4.22, 4.86, 22.17], [6.31, 1.22, 2.69], [8.42, 2.44, 4.46], [4.18, 0.01, 6.19], [6.3, 1.23, 7.79], [8.44, 2.4, 9.69], [3.96, 0.09, 11.12], [4.24, -0.12, 13.65], [8.49, 2.4, 15.2], [6.35, 1.2, 17.05], [4.23, -0.02, 18.68], [8.44, 2.42, 20.41], [6.32, 1.21, 22.18], [8.42, 4.87, 2.7], [10.52, 6.08, 4.46], [6.29, 3.67, 6.18], [8.4, 4.88, 7.92], [10.48, 6.07, 9.71], [6.15, 3.79, 11.13], [6.36, 3.65, 13.66], [10.58, 6.03, 15.16], [8.45, 4.84, 16.95], [6.34, 3.64, 18.68], [10.55, 6.07, 20.4], [8.43, 4.86, 22.17], [-0.01, 0.0, 3.66], [2.09, 1.22, 5.33], [4.17, 2.45, 7.04], [-0.08, -0.0, 8.77], [4.3, 2.29, 12.46], [2.17, 1.15, 14.4], [0.03, -0.03, 16.12], [4.23, 2.41, 17.83], [2.12, 1.2, 19.53], [0.01, -0.01, 21.2], [2.1, 3.65, 3.66], [4.2, 4.87, 5.34], [6.28, 6.12, 7.03], [2.05, 3.65, 8.72], [6.38, 5.98, 12.47], [4.25, 4.81, 14.37], [2.15, 3.61, 16.13], [6.34, 6.07, 17.83], [4.23, 4.85, 19.53], [2.12, 3.64, 21.2], [4.2, 0.0, 3.66], [6.29, 1.23, 5.3], [8.41, 2.43, 7.01], [4.19, 0.0, 8.7], [6.21, 1.42, 10.21], [8.32, 2.45, 12.49], [6.35, 1.26, 14.59], [4.25, -0.03, 16.14], [8.46, 2.42, 17.83], [6.34, 1.2, 19.55], [4.22, -0.01, 21.2], [6.31, 3.65, 3.66], [8.4, 4.87, 5.33], [10.5, 6.07, 7.02], [6.3, 3.72, 8.66], [8.4, 4.84, 10.5], [10.52, 5.65, 12.43], [8.47, 4.81, 14.43], [6.34, 3.64, 16.17], [10.56, 6.05, 17.82], [8.44, 4.85, 19.53], [6.33, 3.64, 21.2], [-1.95, 0.74, 12.34]]}, "notes_on_the_results": {"doubts": ["For Ge in place of Rh, with one Rh vacancy, at the boundary: its route along [1-10] passes a form with an atom on another element's site, and such routes weren't sought systematically.", "For Ge in place of Rh, with one Rh vacancy, at the boundary: its route along [11-2] passes a form with an atom on another element's site, and such routes weren't sought systematically.", "For Ge in place of Rh, with one Rh vacancy, at the boundary: its highest hop along [1-10] moves 3 atoms at once, by 6.7 Å in all, in a cell only 8.4 Å wide, so its barrier may depend on that width.", "For Ge in place of Rh, with one Rh vacancy, at the boundary: its highest hop along [11-2] moves 3 atoms at once, by 6.7 Å in all, in a cell only 8.4 Å wide, so its barrier may depend on that width."]}, "run_times": ["search for forms and paths on the learned potential PET-MAD (111 atoms): 2,977 s on 16 vCPUs (AMD EPYC 9755).", "r²SCAN relaxations of forms, paths and saddles in the DFT code, 11 runs (111 atoms): 10 to 97 s each on one H100.", "force constants on the learned potential PET-MAD, from which DFT's optimiser starts, 6 runs (111 atoms): 40 to 174 s each on 8 vCPUs (AMD EPYC 9755).", "search for forms and paths on the learned potential PET-MAD, 14 runs (111 to 127 atoms): 1 to 445 s each on 8 vCPUs (AMD EPYC 9755).", "r²SCAN single point, with a search for lower electronic states, in the DFT code, 7 runs (111 to 112 atoms): 618 to 887 s each on 8 vCPUs (AMD EPYC 9755, Intel Xeon).", "PBEsol stresses of the perfect crystal, for its lattice, in the DFT code (2 atoms): 10 s on 16 vCPUs (AMD EPYC).", "PBEsol single point, with a search for lower electronic states, in the DFT code, 3 runs (111 to 112 atoms): 338 to 411 s each on 8 vCPUs (AMD EPYC 9755, Intel Xeon).", "RPBE stresses of the perfect crystal, for its lattice, in the DFT code (2 atoms): 8 s on 16 vCPUs (AMD EPYC).", "RPBE single point, with a search for lower electronic states, in the DFT code, 3 runs (111 to 112 atoms): 334 to 345 s each on 8 vCPUs (AMD EPYC, AMD EPYC 9755).", "r²SCAN relaxations of forms, paths and saddles in the DFT code, 5 runs (127 atoms): 341 to 796 s each on 8 vCPUs (AMD EPYC 9755).", "r²SCAN single point, with a search for lower electronic states, in the DFT code, 5 runs (127 atoms): 30 to 40 s each on one H100.", "PBEsol single point, with a search for lower electronic states, in the DFT code, 3 runs (127 atoms): 18 to 26 s each on one H100.", "RPBE single point, with a search for lower electronic states, in the DFT code, 3 runs (127 atoms): 18 to 22 s each on one H100.", "r²SCAN single point, with a search for lower electronic states, in the DFT code (128 atoms): 207 s on 16 vCPUs (AMD EPYC).", "PBEsol single point, with a search for lower electronic states, in the DFT code (128 atoms): 87 s on 16 vCPUs (AMD EPYC).", "RPBE single point, with a search for lower electronic states, in the DFT code (128 atoms): 80 s on 16 vCPUs (AMD EPYC)."]}